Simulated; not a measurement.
{"formula": "BaGa2GeS6", "space_group": "P1", "property": "electric field gradients and quadrupole couplings", "method": {"name": "r²SCAN", "program": "dft", "known_error": "In our tests on 74 crystals, 83 quadrupole couplings of various elements lay typically 10% from the measured ones, and within 25% four times in five, though small ones can be far off."}, "notes": ["The gradients are for atoms at rest. Vzz is the tensor's principal value of largest size. A coupling is the size of eQVzz/h, for the isotope's tabulated quadrupole moment Q (Stone, IAEA, INDC(NDS)-0833, 2021). A site's number counts its element's sites in the structure's order.", "The remaining notes are on the crystal's structure and ground state.", "The gap in r²SCAN is typically 20 to 30% too narrow, by our tests."], "caution": "Some of these results are doubtful; see the notes after them.", "structure": {"cell": {"a": 6.245, "b": 6.287, "c": 6.389, "alpha": 99.55, "beta": 102.36, "gamma": 99.21}, "sites": [["Ba", "1a", 0, 0, 0], ["Ga", "1a", 0.2026, 0.4759, 0.5876], ["Ga", "1a", 0.4652, 0.6126, 0.174], ["Ge", "1a", 0.6181, 0.1887, 0.4479], ["S", "1a", 0.1296, 0.5603, 0.2535], ["S", "1a", 0.2946, 0.1356, 0.5388], ["S", "1a", 0.4277, 0.7439, 0.8619], ["S", "1a", 0.5659, 0.2763, 0.1216], ["S", "1a", 0.748, 0.8777, 0.4159], ["S", "1a", 0.8837, 0.4138, 0.7164]], "relaxed_in": "r²SCAN", "starting_structure": "a calculated one from the Materials Project"}, "values": {"sites": {"Ba": {"Vzz_1e21_V_per_m2": 1.24, "asymmetry": 0.67, "isotope": "137Ba", "quadrupole_coupling_size_MHz": 7.07, "highest_NQR_line_MHz": 3.79}, "Ga1": {"Vzz_1e21_V_per_m2": -3.5, "asymmetry": 0.98, "isotope": "69Ga", "quadrupole_coupling_size_MHz": 14.5, "highest_NQR_line_MHz": 8.32}, "Ga2": {"Vzz_1e21_V_per_m2": -2.91, "asymmetry": 0.55, "Vzz_axis": "at 26° to its shortest bond (to S)", "isotope": "69Ga", "quadrupole_coupling_size_MHz": 12.0, "highest_NQR_line_MHz": 6.3}, "Ge": {"Vzz_1e21_V_per_m2": 1.56, "asymmetry": 0.43, "isotope": "73Ge", "quadrupole_coupling_size_MHz": 7.4, "highest_NQR_line_MHz": 1.21}, "S1": {"Vzz_1e21_V_per_m2": -10.7, "asymmetry": 0.6, "isotope": "33S", "quadrupole_coupling_size_MHz": 18.0, "highest_NQR_line_MHz": 9.51}, "S2": {"Vzz_1e21_V_per_m2": -13.1, "asymmetry": 0.99, "isotope": "33S", "quadrupole_coupling_size_MHz": 22.0, "highest_NQR_line_MHz": 12.7}, "S3": {"Vzz_1e21_V_per_m2": -9.7, "asymmetry": 0.89, "isotope": "33S", "quadrupole_coupling_size_MHz": 16.3, "highest_NQR_line_MHz": 9.14}, "S4": {"Vzz_1e21_V_per_m2": -13.2, "asymmetry": 0.88, "isotope": "33S", "quadrupole_coupling_size_MHz": 22.1, "highest_NQR_line_MHz": 12.4}, "S5": {"Vzz_1e21_V_per_m2": 12.5, "asymmetry": 0.98, "isotope": "33S", "quadrupole_coupling_size_MHz": 20.9, "highest_NQR_line_MHz": 12.0}, "S6": {"Vzz_1e21_V_per_m2": 13.0, "asymmetry": 0.88, "isotope": "33S", "quadrupole_coupling_size_MHz": 21.8, "highest_NQR_line_MHz": 12.2}}}, "ground_state": {"method": "r²SCAN", "program": "dft", "energy_above_hull_meV_per_atom": 0, "magnetic_order": "none"}, "notes_on_the_results": {"notes": ["By Löwdin's projections, Ga1's p orbital along the axis of Vzz holds 0.59 electrons, and the two across it 0.56 each on average; Ga2's p orbital along the axis of Vzz holds 0.59 electrons, and the two across it 0.57 each on average. These counts move charge from anions to cations, so they compare only between sites with like neighbours, and to about 0.03 electron. In our tests an imbalance of under 0.2 electron followed the gradient poorly.", "Where the asymmetry is near 1, Vzz's sign and axis say little."]}, "run_times": {"this_property": ["r²SCAN single point with electric field gradients (10 atoms, 180 k-points): 7 s on 16 vCPUs (AMD EPYC).", "r²SCAN single point (10 atoms, 180 k-points): 11 s on 16 vCPUs (AMD EPYC).", "Together these used 4.8 vCPU-minutes."]}}